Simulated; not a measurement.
{"formula": "LaCeBr6", "space_group": "Amm2", "property": "orbital make-up of the electronic states", "method": {"name": "r²SCAN+rVV10, with Löwdin's projections of the states", "program": "our DFT code", "known_error": "In our tests on 61 crystals, our DFT code and VASP agreed within 0.05 eV on a centre and 1 point on a share nine times in ten, but another choice of orbitals often changes a share by 10 to 60% of itself, and typically moves a centre by 0.1 eV, or by 0.3 for an early metal's d and 0.7 for a metal's p."}, "notes": ["Our DFT code projects the states on free atoms' orbitals, made orthogonal by Löwdin's method, and our own script averages over energy, so counts and shares are approximate.", "A shell's centre is the mean energy of the middle 80% of its filled states, over all its element's atoms, and its marks are the means around their 10% and 90% points. Its count includes its share of the bonds, so a formally empty shell has one too.", "The shares of the highest filled and the lowest empty state are means over any states that are degenerate with them. Those within 0.3 eV can differ, since a flatter band nearby can outweigh that state.", "Most metals' empty p shells aren't projected on, so their neighbours' counts and shares take in part of that weight.", "The d shells of La and Ce are wide enough to take in part of the neighbours' states, so their weight in the filled states can be too high.", "The f shell of La is empty in the free atom, so its count is mixed in from other states, and its weight in the filled states depends much on the projection.", "These states are calculated without spin–orbit coupling, which would split Br 4p and Ce 4f.", "The remaining notes are on the crystal's structure and ground state.", "r²SCAN leaves the 4f electron of trivalent Ce at the Fermi level, which can make an insulator a metal. A partly filled 4f shell has several states in r²SCAN, and a calculation can end in one that is up to 0.1 eV per atom above the lowest.", "r²SCAN+rVV10 can choose the wrong magnetic order, or give one to a crystal that really has none."], "caution": "The crystal's structure or ground state is in some doubt; see the notes after the results.", "values": {"filled_shells": {"La 5d": {"electrons_per_atom": 1.6, "centre_eV": null, "lower_mark_eV": null, "upper_mark_eV": -2.3}, "La 4f": {"electrons_per_atom": 0.2, "centre_eV": -2.55, "lower_mark_eV": -3.7, "upper_mark_eV": -1.7}, "Ce 5d": {"electrons_per_atom": 1.6, "centre_eV": null, "lower_mark_eV": null, "upper_mark_eV": -2.3}, "Ce 4f": {"electrons_per_atom": 1.2, "centre_eV": -0.24, "lower_mark_eV": -2.4, "upper_mark_eV": 0.0}, "Br 4p": {"electrons_per_atom": 5.3, "centre_eV": -2.93, "lower_mark_eV": -4.3, "upper_mark_eV": -1.8}}, "shares_within_0.3_eV_of_the_valence_band_top_percent": {"Ce 4f": 98, "Br 4p": 1}, "shares_within_0.3_eV_of_the_conduction_band_bottom_percent": {"Ce 4f": 97, "Br 4p": 2, "Ce 5d": 1}, "shares_of_the_highest_filled_state_percent": {"Ce 4f": 98, "Br 4p": 2}, "shares_of_the_lowest_empty_state_percent": {"Ce 4f": 97, "Br 4p": 1, "Ce 5d": 1}}, "structure": {"cell": {"a": 9.235, "b": 4.221, "c": 12.494}, "sites": [["La", "2a", 0, 0, 0], ["Ce", "2b", 0.5, 0, 0.4889], ["Br", "2a", 0, 0, 0.6671], ["Br", "2b", 0.5, 0, 0.8247], ["Br", "4c", 0.1872, 0, 0.3879], ["Br", "4c", 0.3153, 0, 0.1011]], "relaxed_in": "r²SCAN+rVV10", "starting_structure": "a calculated one from the Open Quantum Materials Database"}, "ground_state": {"method": "r²SCAN+rVV10", "program": "our DFT code", "energy_above_hull_meV_per_atom": 10, "magnetic_order": "antiferromagnetic", "kind_of_order_is_decided_in_this_method": false}, "notes_on_the_results": {"notes": ["Part of La 5d lies far down, among the s bands, which pull its lower mark down to −13.6 eV, and can pull its centre too, which comes out at −4.32 eV, so neither is given as a value.", "Part of Ce 5d lies far down, among the s bands, which pull its lower mark down to −13.7 eV, and can pull its centre too, which comes out at −4.34 eV, so neither is given as a value.", "Energies are from the valence-band top, and states are counted down to −12 eV, or −17 for La 5d, Ce 5d and Br 4p. A shell may have gaps between its marks, so its centre is a mean and needn't be a level. Weight in a distant band can pull a mark far out, and the centre too.", "The remaining notes are on the crystal's structure and ground state.", "The magnetic order is undecided, since the states that were compared may fill their orbitals differently.", "Beside the open 4f shell of trivalent Ce, the gap in r²SCAN+rVV10 usually opens at the 4f levels, and one of this size was typically a third of HSE06's in our tests."]}, "run_times": {"this_property": ["Our DFT code, r²SCAN+rVV10 single point with density of states (32 atoms, 4×4×4 k-mesh, 441-point k-mesh for the density of states, spin-polarised): 45 min on 16 vCPUs (Intel Xeon)."]}}